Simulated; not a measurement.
{"film": "amorphous In–Ga–Zn oxide (In:Ga:Zn = 5:1:6)", "defect": "two H in an oxygen vacancy", "method": "Plane-wave PAW DFT in VASP 6.6.1, with the potentials In_d, Ga_d_GW, Zn, O and H, at 450 eV, in a periodic amorphous cell of about 72 metal atoms, made self-consistent at the one k-point (¼, ¼, ¼). Each run begins with a rough one in PBEsol, which in a charged cell gives a BRMIX warning, as it starts from neutral atoms. Every run is a single point at a structure that r²SCAN relaxed in our DFT code, in a cell that a learned potential had quenched. A defect's structure is a minimum from a search about one site. It needn't be the lowest there, nor its charge the stable one. The cell has one defect for about 100 O, and a uniform background cancels any charge. Its O are matched to the perfect film's by the least movement, which also names any vacant site, and a distance from the defect is from the nearest of that site and its H. r²SCAN and LAK are meta-GGAs, and HSE06 is a screened hybrid. A quadrupole coupling, as NMR sees it, is C_Q = eQV_zz/h, where V_zz is the largest principal value in size of the electric field gradient at the nucleus, with the atoms at rest and no spin. η is that tensor's asymmetry, from 0 to 1, and near 1 the sign of C_Q means little. Q is 2.85783 for ²H, −25.58 for ¹⁷O, 772 for ¹¹⁵In, 107 for ⁷¹Ga and 122 for ⁶⁷Zn, in mb (Pyykkö, Mol. Phys. 116, 1328, 2018), the last good to 8%. The cores are frozen, so their polarisation is left out. The atoms described are any H, any hydroxyl's O, the nearest metal to any H on metal and, where electrons are trapped, the nearby metal or pair of metals whose spheres gain most s electrons in r²SCAN. Beside an H, those must also match the metals that hold the electrons in our DFT code. If that leaves no O or no metal, the most changed one is added, which is that within 4 Å whose 1s level the defect moves most, up or down. In, Ga and Zn count as bonded to O within 2.65, 2.35 and 2.5 Å, and to H within 2.45, 2.2 and 2.25, and H to O within 1.3.", "film's_making": "The film is modelled by 7 cubic, periodic and stoichiometric cells of 162 atoms, with no surface and no hydrogen of their own. A learned potential cooled each from a melt, at 10 K/ps from 1,900 to 700 K, at no pressure. 1 more of this film's cells was dropped for beginning to crystallise. r²SCAN relaxed the cells to zero pressure, though a cube keeps a shear stress of about 1 GPa, and aged them: it put a vacancy (neutral, and +2) or a proton at each O, or a hydride beside each metal atom, relaxed, undid that and relaxed again, and kept any form that was over 0.04 eV lower with no O–O or metal–metal bond. A wider search can still find lower ones. A sputtered or ALD film isn't made so, and its structure may differ.", "known_errors": "Against PySCF's r²SCAN with all electrons in 11 small molecules, the gradients at In, Ga and Zn were on average 10 to 12% too small with the usual potentials, and 2 to 4% with semicore ones, which free the next s and p shells. With either they were about 4% too small at O, and 3% too large at H. In four cells of amorphous InGaZnO₄, semicore potentials raised In's by 10%, Ga's by 9% and Zn's by 4%. No value here is corrected for that. In five defects' cells with the usual potentials, a cutoff of 600 eV or four k-points moved an element's in r²SCAN by under 1% on average. No larger cell was tried, and no second code has repeated a film.", "lab_check": "Against seven measured couplings of Zn, Ga and O in crystalline oxides and hydroxides, r²SCAN's median miss was 20%, which misses our bar of 15%, LAK's 20% and HSE06's 18%. r²SCAN's were 20 to 26% too small at three Ga, 43% at the one Zn, and up to 17% too large at three O. With semicore potentials, which we tried afterwards, its median miss was 18%. We found none at In or H, or in a film.", "series": "Quadrupole couplings: pairs of H in oxygen vacancies in amorphous In–Ga–Zn oxide (In:Ga:Zn = 5:1:6)", "cell": {"name": "cell 5, site 76", "atoms_with_no_defect": "In30 Ga6 Zn36 O90", "side_Å": 12.78, "film's_density_g/cm³": 6.14}, "charge": "0", "hydrogen_is": "two H on metals", "metals_about_the_vacant_site_in_the_perfect_film": "Zn4", "atoms_within_4_Å_of_the_defect_or_described_below,_by_their_numbers_in_this_cell,_xyz_in_Å": "the vacant site: -1.03 -2.19 -2.99; H 161: 0.00 0.00 0.00; H 162: -1.21 -1.91 -2.65; Zn 67: -0.76 -0.80 1.24; Zn 65: -1.48 -0.49 -3.61; Zn 54: -2.59 -2.80 -2.06; In 9: -0.04 1.40 -1.23; Zn 51: 0.58 -2.22 -1.96; Zn 44: 1.77 0.49 0.97; Zn 37: -0.49 -3.44 -4.74; O 79: 0.69 -3.82 -3.15; O 95: 1.03 -0.26 -2.19; O 123: 0.67 -0.11 2.40; O 94: 0.66 -2.64 0.01; O 156: -2.63 -0.32 0.67; O 152: -1.89 -2.37 -5.61; O 115: -1.73 -4.04 -0.88; O 128: -1.34 2.47 0.21; O 140: 1.96 2.05 -0.14; O 74: -1.91 0.91 -2.23; O 81: -3.75 -3.44 -3.50; O 145: -4.08 -1.61 -1.70; O 114: -0.08 0.08 -4.83; O 99: 3.02 -0.75 0.25; O 124: -3.32 -0.19 -4.31; Zn 50: -3.34 0.08 -1.09; Zn 60: -2.74 1.55 1.38; O 143: 0.97 -2.57 -5.76; O 137: -1.68 -4.99 -4.91; Ga 35: -3.22 -3.66 -5.25; O 139: -1.60 -2.50 1.91; Zn 59: 3.01 -0.92 -1.68; Ga 30: -0.80 -3.59 0.64; Zn 66: 0.20 -5.70 -2.73; In 18: -4.95 -1.50 -3.77; O 76: 0.03 3.31 -2.11; O 98: 2.88 -1.71 -3.52; Zn 58: -0.05 -0.87 6.17; In 3: 2.69 -2.84 0.78", "nuclei": [{"nucleus": "²H of atom 161", "is": "an H on metal", "neighbours_(and_how_many_O_each_metal_has)": "Zn at 1.66 Å (3 O), In at 1.86 Å (5 O), Zn at 2.08 Å (3 O); nearest O at 2.43 and 2.50 Å", "C_Q_MHz": {"r²SCAN": 0.073, "LAK": 0.075, "HSE06": 0.075}, "η": {"r²SCAN": 0.24, "LAK": 0.25, "HSE06": 0.25}}, {"nucleus": "²H of atom 162", "is": "an H on metal", "neighbours_(and_how_many_O_each_metal_has)": "Zn at 1.73 Å (3 O), Zn at 1.74 Å (3 O), Zn at 1.95 Å (3 O); nearest O at 2.74 and 2.81 Å", "C_Q_MHz": {"r²SCAN": -0.042, "LAK": -0.043, "HSE06": -0.044}, "η": {"r²SCAN": 0.65, "LAK": 0.65, "HSE06": 0.64}}, {"nucleus": "¹⁷O of atom 79", "is": "the most changed O within 4 Å", "neighbours_(and_how_many_O_each_metal_has)": "Zn at 1.99 Å (4 O), Zn at 1.99 Å (3 O), Zn at 2.01 Å (4 O), In at 2.29 Å (6 O)", "from_the_defect_Å": 2.37, "in_the_perfect_film": "Zn at 1.98 Å (5 O), Zn at 2.02 Å (4 O), In at 2.20 Å (6 O), In at 2.33 Å (5 O)", "moved_from_there_Å": 0.62, "in_the_perfect_film_in_r²SCAN": {"C_Q_MHz": 1.78, "η": 0.69}, "C_Q_MHz": {"r²SCAN": -2.1, "LAK": -2.0, "HSE06": -2.08}, "η": {"r²SCAN": 0.44, "LAK": 0.46, "HSE06": 0.43}}, {"nucleus": "⁶⁷Zn of atom 67", "is": "the nearest metal to an H on metal", "neighbours": "O at 1.97, 2.01 and 2.01 Å; H at 1.66 Å; nearest metal Zn at 2.85 Å", "from_the_defect_Å": 1.66, "in_the_perfect_film": "O at 1.90, 1.96, 2.03 and 2.19 Å; nearest metal Ga at 2.72 Å", "moved_from_there_Å": 0.24, "in_the_perfect_film_in_r²SCAN": {"C_Q_MHz": 26.0, "η": 0.99}, "C_Q_MHz": {"r²SCAN": 33.1, "LAK": 33.9, "HSE06": 33.7}, "η": {"r²SCAN": 0.32, "LAK": 0.31, "HSE06": 0.34}}, {"nucleus": "⁶⁷Zn of atom 65", "is": "the nearest metal to an H on metal", "neighbours": "O at 1.94, 2.00 and 2.01 Å; H at 1.73 Å; nearest metal Zn at 2.99 Å", "from_the_defect_Å": 1.73, "in_the_perfect_film": "O at 1.91, 1.95, 1.99 and 2.04 Å; nearest metal In at 3.04 Å", "moved_from_there_Å": 0.09, "in_the_perfect_film_in_r²SCAN": {"C_Q_MHz": 16.7, "η": 0.39}, "C_Q_MHz": {"r²SCAN": -13.0, "LAK": -13.2, "HSE06": -13.4}, "η": {"r²SCAN": 0.35, "LAK": 0.37, "HSE06": 0.35}}], "other_atoms_within_4_Å": {"columns": "the atom (and its neighbours), its distance from the defect in Å, C_Q in MHz in the perfect film in r²SCAN, the same here in r²SCAN, LAK and HSE06, and η here in r²SCAN", "rows": ["Zn 54 (3 O and 1 H, was 4 O) 1.74 20.5 -20.9 -21.0 -21.7 0.25", "In 9 (5 O and 1 H, was 5 O) 1.86 -243 -225 -223 -236 0.15", "Zn 51 (3 O and 1 H, was 4 O) 1.92 21.6 27.8 28.3 28.1 0.45", "Zn 44 (3 O and 1 H, was 3 O) 2.08 57.9 46.8 47.4 47.2 0.31", "Zn 37 (4 O) 2.21 11.2 35.3 36.1 35.5 0.14", "O 95 (In2Zn2) 2.43 4.57 -4.09 -4.04 -4.14 0.65", "O 123 (Zn4) 2.50 2.41 1.28 1.32 1.25 0.89", "O 94 (InGaZn, was InGaZn2) 2.72 1.88 4.69 4.48 4.87 0.12", "O 156 (InZn3) 2.73 -2.81 -2.52 -2.42 -2.60 0.92", "O 152 (InGaZn) 2.76 3.37 4.10 3.87 4.28 0.40", "O 115 (InGaZn) 2.81 4.71 5.02 4.66 5.24 0.22", "O 128 (In3Zn) 2.82 -2.22 -1.79 -1.63 -1.96 0.84", "O 140 (InZn3) 2.84 2.48 2.07 1.95 2.15 0.60", "O 74 (In2Zn2) 2.93 -1.82 -1.63 -1.50 -1.81 0.49", "O 81 (InGaZn2) 3.03 -2.91 2.12 1.98 2.14 0.82", "O 145 (InZn3) 3.03 1.32 1.71 1.71 1.75 0.37", "O 114 (In2Zn2) 3.07 0.76 -1.52 -1.46 -1.53 0.64", "O 99 (InZn3) 3.12 1.53 -1.31 -1.31 -1.27 0.79", "O 124 (In3Zn) 3.19 2.42 1.88 1.78 1.97 0.97", "Zn 50 (4 O) 3.31 22.4 20.4 20.9 20.8 0.30", "Zn 60 (5 O) 3.44 -10.2 -6.9 -7.1 -6.9 0.55", "O 143 (InGaZn2) 3.44 -1.73 -1.29 -1.27 -1.31 0.83", "O 137 (InGaZn2, was InZn3) 3.45 3.82 2.46 2.29 2.58 0.63", "Ga 35 (5 O, was 4 O) 3.47 13.7 -12.8 -13.0 -13.3 0.83", "O 139 (InGaZn2) 3.53 -3.89 -3.86 -3.66 -4.08 0.68", "Zn 59 (5 O) 3.57 24.9 -24.5 -25.1 -25.5 0.89", "Ga 30 (4 O) 3.72 -10.3 -6.9 -7.0 -7.5 0.65", "Zn 66 (4 O, was 5 O) 3.72 -18.2 -14.7 -15.0 -15.3 0.81", "In 18 (6 O) 3.92 227 146 145 153 0.93", "O 76 (In2Zn) 3.93 3.74 4.09 3.85 4.24 0.20", "O 98 (In3Zn) 3.98 1.77 2.23 2.04 2.35 0.56", "Zn 58 (5 O) 3.98 21.0 -19.0 -19.4 -19.4 1.00", "In 3 (5 O) 3.99 184 201 199 219 0.79"]}, "run_times": ["r²SCAN ground state, with core levels and field gradients, in VASP, 2 runs (162 to 163 atoms): 504 to 549 s each on 16 vCPUs (Intel Xeon).", "LAK ground state, with core levels and field gradients, in VASP (163 atoms): 728 s on 16 vCPUs (AMD EPYC).", "HSE06 ground state, with core levels and field gradients, in VASP (163 atoms): 3,761 s on 16 vCPUs (AMD EPYC)."]}